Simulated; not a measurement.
{"material": "amorphous SiO₂/largely crystalline HfO₂ with an oxide layer of 75% B and 25% In", "family": "dipole layers between amorphous silica and largely crystalline hafnia", "design": {"dopant": "B", "codopant": "In", "share": 25}, "added_cations_1e14_per_cm2": {"B": 5.44, "In": 1.81}, "method": "Learned potentials made this structure. NEP89 quenched the two films, and PET-MAD relaxed them, and then, with every mass set to 25 u, melted the middle of the stack at 5000 K, held it at 3200 K for 4.5 ps, cooled it to 1400 K in 9 ps and then to 100 K, and relaxed it. r²SCAN at 500 eV (PAW, Γ point, dipole correction) then relaxed it for up to 12 steps, towards 0.12 eV/Å. Atoms tagged 0 stayed where the potentials put them, and those tagged 2 moved as one body. The undoped stacks' and crystalline oxides' values were calculated beforehand in the DFT code, with the same PAW files. A threshold shift is the vacuum step of a blank, which is the same stack with a layer of HfO₂, less this stack's.", "check_against_measurements": "This method missed its check: for six elements, differences between mean shifts were 0.32 V off, where 0.25 was allowed and predicting no change gives 0.44. That supports a large change's direction, and not its size. The other quantities are unchecked. No measured shift was compared for B. No measured shift was compared for In.", "limits": "There is no silicon channel, gate metal or fixed charge, and the layer was put at the interface by hand. The potentials have no explicit long-range electrostatics. PET-MAD's energies favour large dipoles more than r²SCAN's do, so it probably exaggerates differences between layers. The slab's free faces can set its gap. The melt's height is fixed by an assumed volume for each oxide, which the added thickness mostly repeats.", "note": "This is one small glass. Its step scatters from glass to glass by 0.6 to 1.2 V, depending on the layer, so only the mean of many is a prediction. A state's shares are as the DFT code divides it among the atoms, and another division would give other shares.", "zero_of_the_shifts": "The blank only adds HfO₂ to HfO₂, which should shift nothing, yet its vacuum step lies 0.26 ± 0.05 V from that of the stack with no layer, for an unknown cause. So the zero of these shifts is unsure by about that much, and those from the blank were mostly more negative than the measured ones. This layer's mean shift is negative from the blank and positive from the stack with no layer, so the calculation doesn't show which way it moves a threshold.", "threshold_shift_of_all_cells_V": {"mean": -0.153, "standard_error": 0.076, "cells": 126, "mean_from_the_stack_with_no_layer": 0.111}, "r2SCAN": {"vacuum_step_hafnia_less_silica_eV": -1.632, "slab_gap_eV": 4.017, "highest_filled_state_shares": {"Si": 0.0, "O": 0.93, "Hf": 0.02, "B": 0.02, "In": 0.02}, "lowest_empty_state_shares": {"Si": 0.0, "O": 0.4, "Hf": 0.6, "B": 0.0, "In": 0.0}, "threshold_shift_V": 0.365, "largest_force_left_eV_per_angstrom": 0.113, "dopants": {"B": {"effective_coordination_number": 3.11, "oxygen_bond_angstrom": 1.39, "share_of_its_oxygens_on_Si": 0.22, "share_of_its_oxygens_on_Hf": 0.67}, "In": {"effective_coordination_number": 4.43, "oxygen_bond_angstrom": 2.087, "share_of_its_oxygens_on_Si": 0.11, "share_of_its_oxygens_on_Hf": 0.78}}, "Si_O_Si_bridges": 45, "oxygens_on_one_Si": 6, "O_O_bonds": 0}, "structure_from_the_learned_potentials": {"cell_angstrom": [10.5, 10.5, 29.0], "elements": "Si O Si O O O O O O Si O O Si O O O Si O O O Si O O O Si O O O O O Si O Si Si Si Si Si Si O O O O O Si Si O O O Si O O Si O Si Si O O Si O Si O O O O Si O O O O O Si O O O O Hf O O O O Hf O O Hf O Hf Hf O O O O O Hf O Hf O Hf O Hf Hf Hf O Hf O Hf O Hf O Hf O O Hf O O Hf O Hf O O O O O O Hf Hf Hf Hf O O O O Hf O O O O O O O O O Hf O O O O B In O O B O B B In O O O O B O B O O", "tags": "11010110011110111000000011111010111100011100100100101001100110111001000112222112122212121111211211121212221122211211221112111221122222221111221211111111111111111111", "positions_angstrom": [[8.237, 2.386, 11.864], [8.159, 1.115, 12.842], [9.562, 9.841, 6.631], [10.423, 7.472, 12.158], [8.583, 8.67, 6.023], [9.672, 3.178, 11.854], [2.577, 10.154, 12.916], [3.155, 3.699, 8.186], [9.185, 4.072, 5.926], [3.072, 5.026, 11.564], [2.478, 0.242, 10.292], [1.402, 1.857, 12.176], [7.987, 8.279, 9.721], [2.905, 9.26, 7.919], [4.382, 9.042, 10.228], [5.77, 3.356, 10.006], [2.882, 9.306, 9.59], [1.441, 1.63, 7.622], [7.373, 2.01, 6.106], [2.531, 6.176, 7.636], [7.741, 3.559, 6.557], [5.068, 5.57, 7.916], [2.299, 7.861, 5.696], [6.284, 1.317, 8.377], [1.707, 0.354, 11.733], [1.088, 2.929, 9.857], [9.577, 8.571, 9.813], [4.132, 3.822, 11.982], [5.701, 0.021, 12.234], [8.574, 0.166, 7.648], [5.684, 9.251, 11.211], [7.752, 3.458, 8.213], [9.594, 6.914, 13.48], [6.928, 2.527, 9.246], [5.696, 3.916, 11.53], [6.833, 0.326, 13.402], [7.122, 0.737, 7.121], [2.515, 6.272, 6.018], [0.587, 4.054, 7.642], [0.326, 10.01, 11.604], [6.089, 1.121, 14.591], [3.372, 5.47, 10.034], [2.121, 0.061, 5.718], [1.067, 1.28, 6.053], [6.974, 6.692, 11.9], [4.037, 5.784, 5.542], [10.129, 0.573, 5.718], [1.704, 8.288, 10.177], [3.575, 5.255, 8.47], [0.416, 9.106, 7.143], [5.99, 5.471, 11.677], [7.108, 8.424, 6.722], [6.915, 3.229, 12.348], [5.492, 5.781, 6.356], [1.964, 9.177, 6.593], [7.055, 9.445, 10.347], [3.061, 8.758, 14.724], [1.657, 3.068, 8.358], [7.347, 8.009, 8.282], [0.75, 3.129, 11.423], [7.8, 6.904, 10.537], [6.373, 9.893, 6.563], [3.258, 6.399, 12.346], [1.561, 4.466, 11.846], [0.256, 8.527, 10.937], [0.985, 2.749, 5.344], [1.237, 5.369, 5.47], [7.979, 1.957, 10.325], [6.233, 7.219, 6.09], [6.572, 4.59, 6.029], [0.334, 4.105, 6.041], [8.098, 6.411, 13.044], [4.322, 4.971, 18.648], [2.381, 8.262, 21.836], [0.618, 3.328, 23.651], [4.13, 7.148, 22.122], [5.875, 5.742, 21.637], [0.067, 3.865, 15.739], [2.019, 5.128, 15.251], [7.634, 0.522, 23.588], [5.867, 6.036, 19.338], [4.126, 3.332, 23.649], [0.624, 0.519, 23.594], [4.123, 1.897, 22.124], [7.503, 9.418, 13.827], [0.63, 7.145, 22.129], [9.437, 0.27, 19.407], [7.621, 3.331, 23.647], [7.669, 1.666, 20.024], [7.61, 7.11, 19.904], [1.538, 9.134, 16.72], [7.411, 9.781, 19.117], [9.372, 4.481, 23.224], [2.051, 4.098, 18.207], [7.926, 2.965, 18.333], [2.368, 0.485, 21.639], [9.173, 5.641, 19.538], [2.234, 6.748, 17.775], [5.868, 0.551, 19.553], [2.371, 4.48, 23.224], [0.657, 8.139, 18.345], [5.873, 3.013, 21.829], [3.6, 8.362, 16.816], [4.122, 5.772, 23.59], [0.619, 1.895, 22.122], [4.136, 8.58, 23.651], [3.575, 4.66, 16.687], [0.693, 1.562, 19.953], [5.874, 4.482, 23.218], [7.629, 8.581, 23.649], [5.88, 8.265, 21.827], [2.453, 5.624, 19.404], [0.642, 6.638, 19.938], [9.372, 5.741, 21.643], [2.344, 0.377, 19.57], [0.64, 9.549, 19.782], [9.382, 9.733, 23.22], [9.383, 8.263, 21.835], [4.017, 1.569, 19.926], [9.345, 1.58, 17.873], [7.321, 4.552, 19.525], [0.634, 8.578, 23.656], [1.94, 0.331, 15.135], [5.054, 1.509, 16.217], [7.823, 8.179, 17.905], [7.625, 1.897, 22.118], [5.882, 9.73, 23.219], [6.183, 1.791, 17.861], [9.526, 9.324, 17.926], [5.877, 0.488, 21.637], [7.62, 5.774, 23.596], [7.629, 7.148, 22.123], [4.126, 0.522, 23.592], [2.371, 3.009, 21.839], [9.378, 0.488, 21.632], [2.366, 5.737, 21.641], [2.874, 8.899, 18.764], [9.48, 6.878, 17.984], [4.017, 7.097, 20.056], [5.944, 7.927, 12.126], [0.624, 5.77, 23.601], [2.381, 9.73, 23.224], [7.769, 4.124, 16.749], [9.372, 3.015, 21.83], [0.017, 5.792, 14.209], [7.5, 8.674, 16.051], [2.496, 9.921, 14.249], [2.884, 6.735, 14.212], [4.078, 6.627, 15.892], [1.646, 0.885, 17.498], [6.688, 4.941, 16.727], [5.127, 7.97, 18.261], [4.192, 8.441, 19.321], [1.687, 10.486, 16.452], [0.571, 2.832, 17.481], [9.756, 3.948, 18.814], [3.556, 2.749, 16.175], [4.367, 10.254, 16.747], [9.297, 8.072, 14.589], [8.094, 8.731, 14.841], [6.739, 6.164, 17.447], [0.645, 4.872, 15.097], [4.602, 9.556, 20.021], [5.537, 4.432, 16.225]]}, "structure_after_r2SCAN": {"cell_angstrom": [10.5, 10.5, 29.0], "elements": "Si O Si O O O O O O Si O O Si O O O Si O O O Si O O O Si O O O O O Si O Si Si Si Si Si Si O O O O O Si Si O O O Si O O Si O Si Si O O Si O Si O O O O Si O O O O O Si O O O O Hf O O O O Hf O O Hf O Hf Hf O O O O O Hf O Hf O Hf O Hf Hf Hf O Hf O Hf O Hf O Hf O O Hf O O Hf O Hf O O O O O O Hf Hf Hf Hf O O O O Hf O O O O O O O O O Hf O O O O B In O O B O B B In O O O O B O B O O", "tags": "11010110011110111000000011111010111100011100100100101001100110111001000112222112122212121111211211121212221122211211221112111221122222221111221211111111111111111111", "positions_angstrom": [[8.274, 2.454, 11.845], [8.22, 1.175, 12.813], [9.562, 9.841, 6.631], [10.436, 7.515, 12.073], [8.583, 8.67, 6.023], [9.701, 3.248, 11.825], [2.672, 10.243, 12.85], [3.155, 3.699, 8.186], [9.185, 4.072, 5.926], [3.096, 5.093, 11.576], [2.502, 0.294, 10.249], [1.423, 1.903, 12.167], [8.026, 8.333, 9.695], [2.905, 9.26, 7.919], [4.41, 9.093, 10.218], [5.77, 3.374, 10.018], [2.91, 9.345, 9.578], [1.441, 1.63, 7.622], [7.373, 2.01, 6.106], [2.531, 6.176, 7.636], [7.741, 3.559, 6.557], [5.068, 5.57, 7.916], [2.299, 7.861, 5.696], [6.284, 1.317, 8.377], [1.746, 0.413, 11.694], [1.102, 2.95, 9.858], [9.61, 8.663, 9.758], [4.184, 3.929, 12.032], [5.739, 0.088, 12.196], [8.574, 0.166, 7.648], [5.72, 9.303, 11.186], [7.752, 3.458, 8.213], [9.676, 7.003, 13.44], [6.92, 2.536, 9.246], [5.734, 3.984, 11.527], [6.879, 0.403, 13.349], [7.122, 0.737, 7.121], [2.515, 6.272, 6.018], [0.587, 4.054, 7.642], [0.38, 10.048, 11.592], [6.167, 1.246, 14.523], [3.393, 5.478, 10.032], [2.121, 0.061, 5.718], [1.067, 1.28, 6.053], [7.043, 6.756, 11.903], [4.037, 5.784, 5.542], [10.129, 0.573, 5.718], [1.736, 8.332, 10.157], [3.575, 5.255, 8.47], [0.416, 9.106, 7.143], [6.067, 5.535, 11.635], [7.108, 8.424, 6.722], [6.958, 3.297, 12.341], [5.492, 5.781, 6.356], [1.964, 9.177, 6.593], [7.086, 9.492, 10.321], [3.505, 9.104, 14.683], [1.657, 3.068, 8.358], [7.347, 8.009, 8.282], [0.782, 3.182, 11.42], [7.88, 6.982, 10.552], [6.373, 9.893, 6.563], [3.256, 6.512, 12.28], [1.598, 4.511, 11.848], [0.284, 8.584, 10.889], [0.985, 2.749, 5.344], [1.237, 5.369, 5.47], [7.985, 1.992, 10.323], [6.233, 7.219, 6.09], [6.572, 4.59, 6.029], [0.334, 4.105, 6.041], [8.157, 6.486, 13.061], [4.652, 5.354, 18.594], [2.729, 8.658, 21.76], [0.966, 3.725, 23.576], [4.478, 7.545, 22.047], [6.223, 6.138, 21.562], [0.471, 4.098, 15.726], [2.269, 5.565, 15.189], [7.982, 0.918, 23.512], [6.202, 6.396, 19.268], [4.474, 3.729, 23.574], [0.972, 0.916, 23.518], [4.472, 2.294, 22.049], [7.515, 9.476, 13.764], [0.978, 7.542, 22.054], [9.788, 0.652, 19.343], [7.97, 3.728, 23.572], [7.998, 2.06, 19.945], [7.95, 7.482, 19.834], [1.879, 9.454, 16.635], [7.747, 10.159, 19.078], [9.72, 4.878, 23.149], [2.382, 4.468, 18.193], [8.256, 3.338, 18.232], [2.716, 0.881, 21.564], [9.514, 6.005, 19.465], [2.606, 7.092, 17.704], [6.207, 0.936, 19.467], [2.72, 4.877, 23.149], [0.998, 8.506, 18.287], [6.222, 3.409, 21.754], [3.949, 8.69, 16.778], [4.47, 6.169, 23.515], [0.968, 2.291, 22.047], [4.484, 8.977, 23.576], [3.843, 5.025, 16.639], [1.064, 1.946, 19.853], [6.223, 4.879, 23.143], [7.977, 8.978, 23.573], [6.228, 8.661, 21.752], [2.798, 5.995, 19.362], [0.988, 7.015, 19.866], [9.721, 6.138, 21.568], [2.742, 0.708, 19.498], [0.99, 9.925, 19.721], [9.731, 10.13, 23.145], [9.731, 8.659, 21.76], [4.37, 1.971, 19.849], [9.669, 1.936, 17.806], [7.658, 4.924, 19.437], [0.982, 8.974, 23.581], [2.315, 0.645, 15.066], [5.303, 1.862, 16.179], [8.166, 8.557, 17.875], [7.973, 2.294, 22.043], [6.231, 10.127, 23.144], [6.521, 2.149, 17.767], [9.867, 9.692, 17.883], [6.225, 0.885, 21.562], [7.969, 6.17, 23.521], [7.978, 7.544, 22.048], [4.474, 0.918, 23.517], [2.719, 3.406, 21.764], [9.726, 0.884, 21.557], [2.714, 6.133, 21.566], [3.182, 9.221, 18.715], [9.815, 7.243, 17.922], [4.363, 7.485, 19.998], [5.976, 7.977, 12.112], [0.972, 6.166, 23.526], [2.729, 10.127, 23.149], [8.078, 4.5, 16.658], [9.72, 3.412, 21.755], [0.127, 5.932, 14.182], [7.784, 9.044, 16.038], [2.808, 10.19, 14.193], [3.313, 7.082, 14.121], [4.435, 6.962, 15.823], [1.982, 1.192, 17.439], [6.979, 5.3, 16.662], [5.467, 8.37, 18.222], [4.512, 8.815, 19.274], [2.048, 10.81, 16.384], [0.94, 3.14, 17.498], [10.086, 4.309, 18.756], [3.81, 3.114, 16.142], [4.623, 10.662, 16.847], [9.398, 8.22, 14.492], [8.237, 8.919, 14.772], [7.043, 6.528, 17.38], [0.921, 5.154, 15.054], [4.863, 9.971, 19.962], [5.818, 4.771, 16.196]]}, "run_times": ["melt and quench of 2 cells with the learned potential PET-MAD, 64 runs (164 atoms): 2,029 to 5,369 s each on 4 vCPUs (AMD EPYC, Intel Xeon).", "r²SCAN relaxation, 127 runs (164 atoms): 110 to 740 s each on 16 vCPUs (AMD EPYC, Intel Xeon).", "HSE06 single point, 4 runs (164 atoms): 589 to 679 s each on 16 vCPUs (AMD EPYC)."]}